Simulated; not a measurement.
{"formula": "Hf3ZrCo", "space_group": "Cmmm", "property": "Bader charges", "method": {"name": "r²SCAN, with Bader's analysis of the density", "program": "our DFT code", "known_error": "In our tests on over 100 crystals, our DFT code's and VASP's mean charges of an element differed by 0.01 e in the median, and by about 0.3 e at most, in perchlorates, where our DFT code's match a calculation with all the electrons."}, "notes": ["Sites are numbered by element in the order of the structure's list, and are given only where an element's atoms differ by 0.05 e or more.", "A Bader charge is not an oxidation state: in a salt it's usually smaller, and in an alloy it also counts how the atoms share the space.", "Our own script averages the atoms' charges, and gives any maximum of the density on a bond between two like atoms of a non-metal or metalloid to those atoms.", "Electrons between the atoms, as in an electride, count as an atom's unless the density has a maximum there.", "The values leave out spin–orbit coupling.", "The remaining notes are on the crystal's structure and ground state.", "r²SCAN puts the magnetic metals Cr, Fe and Co too low in energy beside many of their compounds, so one that has been made can seem unstable, most of all where that element is among its competing phases."], "values": {"mean_charges_e": {"Hf": 0.49, "Zr": 0.62, "Co": -2.09}, "charges_of_unlike_sites_e": {"Hf1": 0.89, "Hf2": 0.37, "Hf3": 0.42}, "mean_basin_volumes_Å3": {"Hf": 20.0, "Zr": 20.1, "Co": 20.2}}, "structure": {"cell": {"a": 8.909, "b": 13.714, "c": 3.288}, "sites": [["Hf", "2a", 0, 0, 0], ["Hf", "2c", 0.5, 0, 0.5], ["Hf", "8p", 0.1964, 0.3586, 0], ["Zr", "4j", 0, 0.1991, 0.5], ["Co", "4h", 0.2169, 0, 0.5]], "relaxed_in": "r²SCAN", "starting_structure": "a calculated one from the Alexandria database"}, "ground_state": {"method": "r²SCAN", "program": "our DFT code", "energy_above_hull_meV_per_atom": 80, "magnetic_order": "none"}, "run_times": {"this_property": ["Our DFT code, r²SCAN single point with Bader charges (10 atoms, 468 k-points): 53 s on 4 vCPUs (AMD EPYC)."]}}